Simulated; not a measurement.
{"formula": "CaPaBr6", "space_group": "C2/m", "property": "electric field gradients and quadrupole couplings", "method": {"name": "r²SCAN+rVV10", "program": "dft", "known_error": "In our tests on 74 crystals, none a known magnet or with a U, 83 quadrupole couplings lay typically 10% from the measured ones, but small ones can be far off, and in four salts with nearly degenerate d orbitals Fe's Mössbauer splittings were mostly 1.6 to 3 times too large."}, "notes": ["The gradients are for atoms at rest. Vzz is the tensor's principal value of largest size. A coupling is the size of eQVzz/h, for the isotope's tabulated quadrupole moment Q (Stone, IAEA, INDC(NDS)-0833, 2021). A site's number counts its element's sites in the structure's order.", "Spin–orbit coupling is left out, which can move the gradients at and beside Pa. In our tests it moved some heavy elements' by next to nothing, and Bi's in Bi₂Se₃ by over half.", "The gradients are those of the magnetic state, whose order, uneven filling of the orbitals or slight distortion can give a site a gradient or an asymmetry that the structure's symmetry forbids. Where it makes a site's atoms differ, the largest is given. An NQR line leaves out the hyperfine field of that order, which would split it.", "The remaining notes are on the crystal's structure and ground state.", "Few compounds of Pa have been made, so a missing competing phase is likelier than usual.", "A partly filled 5f shell has several states in r²SCAN, and a calculation can end in one that is up to 0.1 eV per atom above the lowest, with another gap and another ranking of the magnetic orders.", "r²SCAN puts the filled 5f levels of protactinium too high and the empty ones too low, so the real gap may be much wider than r²SCAN's, as it was by 1.5 to 2 eV in our tests of three dioxides.", "With spin–orbit coupling a gap in r²SCAN+rVV10 is usually too narrow, so it needn't be nearer the real one than the gap without.", "r²SCAN+rVV10 can choose the wrong magnetic order, or give one to a crystal that really has none."], "caution": "Some of these results are doubtful; see the notes after them.", "structure": {"cell": {"a": 7.051, "b": 11.718, "c": 7.032, "beta": 107.21}, "sites": [["Ca", "2a", 0, 0, 0], ["Pa", "2d", 0, 0.5, 0.5], ["Br", "4i", 0.2494, 0, 0.7407], ["Br", "8j", 0.2407, 0.3348, 0.7476]], "relaxed_in": "r²SCAN+rVV10", "starting_structure": "a calculated one from the Open Quantum Materials Database"}, "values": {"sites": {"Ca": {"Vzz_1e21_V_per_m2": -1.04, "asymmetry": 0.83, "isotope": "43Ca", "quadrupole_coupling_size_MHz": 1.02, "highest_NQR_line_MHz": 0.203}, "Pa": {"Vzz_1e21_V_per_m2": null}, "Br1": {"Vzz_1e21_V_per_m2": 14.5, "asymmetry": 0.01, "Vzz_axis": "along its bonds to Ca and Pa", "isotope": "79Br", "quadrupole_coupling_size_MHz": 108, "highest_NQR_line_MHz": 54.1}, "Br2": {"Vzz_1e21_V_per_m2": -8.88, "asymmetry": 0.45, "Vzz_axis": "at 90° to its shortest bond (to Pa)", "isotope": "79Br", "quadrupole_coupling_size_MHz": 66.3, "highest_NQR_line_MHz": 34.2}}}, "ground_state": {"method": "r²SCAN+rVV10", "program": "dft", "energy_above_hull_meV_per_atom": 21, "magnetic_order": "ferromagnetic", "kind_of_order_is_decided_in_this_method": false}, "notes_on_the_results": {"notes": ["In 10²¹ V/m², Vzz comes out as −7.41 (asymmetry 0.58) at Pa. That isn't given as a value, since the f shell may be partly filled, and this calculation can't be relied on for which of its orbitals are filled.", "By Löwdin's projections, Br1's p orbital along the axis of Vzz holds 1.69 electrons, and the two across it 1.83 each on average; Br2's p orbital along the axis of Vzz holds 1.83 electrons, and the two across it 1.74 each on average. These counts move charge from anions to cations, so they compare only between sites with like neighbours, and to about 0.03 electron. In our tests an imbalance of under 0.2 electron followed the gradient poorly.", "Where the asymmetry is near 1, Vzz's sign and axis say little.", "The remaining notes are on the crystal's structure and ground state.", "The ground state's moments on protactinium are the spins alone, without the orbital moments that spin–orbit coupling brings. The real moments on protactinium, and their order, may be quite different, or they may vanish.", "The magnetic order is undecided, since the lowest states are too close to rank with confidence.", "The gap depends on the order: in r²SCAN+rVV10 and on the same k-points, another state, with opposed spins and no net moment, has a gap that is 0.07 eV wider."]}, "run_times": {"this_property": ["r²SCAN+rVV10 single point with electric field gradients (8 atoms, 192 k-points, spin-polarised): 26 s on 16 vCPUs (Intel Xeon).", "r²SCAN+rVV10 single point (8 atoms, 192 k-points, spin-polarised): 29 s on 16 vCPUs (Intel Xeon).", "Together these used 15 vCPU-minutes."]}}